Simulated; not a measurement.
{"formula": "Sr2Pt2Zn15", "space_group": "R-3m", "property": "orbital make-up of the electronic states", "method": {"name": "r²SCAN, with Löwdin's projections of the states", "program": "our DFT code", "known_error": "In our tests on 61 crystals, our DFT code and VASP agreed within 0.05 eV on a centre and 1 point on a share nine times in ten, but another choice of orbitals often changes a share by 10 to 60% of itself, and typically moves a centre by 0.1 eV, or by 0.3 for an early metal's d and 0.7 for a metal's p."}, "notes": ["Our DFT code projects the states on free atoms' orbitals, made orthogonal by Löwdin's method, and our own script averages over energy, so counts and shares are approximate.", "A shell's centre is the mean energy of the middle 80% of its filled states, over all its element's atoms, and its marks are the means around their 10% and 90% points. Its count includes its share of the bonds, so a formally empty shell has one too.", "In our tests against measurement (in arXiv:1505.05245 and arXiv:2007.11150), r²SCAN put the d states of Zn and Cd 1.6 to 3.2 eV too high.", "Energies are from the Fermi level, and states are counted down to −12 eV, or −17 for Zn 3d. A shell may have gaps between its marks, so its centre is a mean and needn't be a level. Weight in a distant band can pull a mark far out, and the centre too.", "Densities of states are of both spins, and are converged to about 5%, except beside narrow peaks and in dips. Those at the Fermi level are averaged over about 0.1 eV, so beside a steep edge they take in its tail.", "The empty d shell of Sr is projected on for the shares, and not for the counts.", "The d shell of Sr is wide enough to take in part of the neighbours' states, so its weight at the Fermi level can be too high.", "These states are calculated without spin–orbit coupling, which would split Pt 5d."], "caution": "Some of these results are doubtful; see the notes after them.", "structure": {"cell": {"a": 9.068, "c": 13.182}, "sites": [["Sr", "6c", 0, 0, 0.3419], ["Pt", "6c", 0, 0, 0.1093], ["Zn", "9d", 0.5, 0, 0.5], ["Zn", "18f", 0.2813, 0, 0], ["Zn", "18h", 0.1652, 0.8348, 0.1783]], "relaxed_in": "r²SCAN", "starting_structure": "a calculated one from the Alexandria database"}, "values": {"filled_shells": {"Pt 5d": {"electrons_per_atom": 9.4, "centre_eV": -3.19, "lower_mark_eV": -5.4, "upper_mark_eV": -1.7}, "Zn 3d": {"electrons_per_atom": 10.0, "centre_eV": -7.65, "lower_mark_eV": -8.3, "upper_mark_eV": -7.1}}, "states_at_the_fermi_level_per_eV_per_atom": 0.26, "mean_states_per_eV_per_atom_in_ranges_from_the_fermi_level": {"−1.5 to 0 eV": 0.34, "−0.3 to 0 eV": 0.27, "0 to 0.3 eV": 0.33, "0 to 1.5 eV": 0.26}, "shares_at_the_fermi_level_percent": {"Sr 4d": 24, "Pt 5d": 8, "Zn 3d": 2, "the rest": 66}, "states_at_the_fermi_level_per_eV_per_atom_of_its_element": {"Sr 4d": 0.59, "Pt 5d": 0.19, "Zn 3d": 0.007}}, "ground_state": {"method": "r²SCAN", "program": "our DFT code", "energy_above_hull_meV_per_atom": 67, "magnetic_order": "none"}, "notes_on_the_results": {"notes": ["Within 1.5 eV of the Fermi level the density of states, per eV and atom and averaged over about 0.1 eV, is highest (0.43) at −0.75 eV. Within 1.5 eV of the Fermi level it is lowest (0.19) at +0.90 eV.", "The rest of the states lies in shells that aren't named, such as most elements' outer s, or in no orbital, as between the atoms. At the Fermi level it is so large that the named shells are a poor description. Most metals' empty p shells aren't projected on, so their neighbours' counts and shares take in part of that weight."]}, "run_times": {"this_property": ["Our DFT code, r²SCAN single point with density of states, 2 runs (19 atoms, 6×6×6 k-mesh, 10×10×10 k-mesh for the density of states): 71 to 78 s each on 16 vCPUs (Intel Xeon).", "Of these, the runs added for the analysis of the shells (methods run: r²SCAN) used 19 vCPU-minutes.", "Of these, the runs added for the analysis of the Fermi level (methods run: r²SCAN) used 21 vCPU-minutes.", "A calculation may also rest on runs that weren't added for it."]}}